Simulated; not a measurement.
{"formula": "Ca2SiO4", "space_group": "I4/mmm", "property": "pair of antisites", "of": {"defect": "Ca and Si on each other's sites", "charge": 0}, "method": {"name": "r²SCAN supercell, relaxed in a fixed cell", "program": "dft", "known_error": "It wasn't checked against measurement; in our tests larger cells changed it by up to 0.52 eV, and may change it by more where the two atoms aren't neighbours or leave their sites."}, "notes": ["Two nearby atoms of unlike elements, from among Ca and Si, were exchanged in a supercell of 84 atoms that repeats every 10.1 Å, and all atoms were relaxed in the fixed cell.", "Only the neutral defect was calculated, though in a crystal with a gap a charged one may cost less.", "The remaining notes are on the crystal's structure and ground state.", "The gap in r²SCAN is typically 20 to 30% too narrow, by our tests."], "caution": "Some of these results are doubtful; see the notes after them.", "structure": {"cell": {"a": 3.567, "c": 11.637}, "sites": [["Ca", "4e", 0, 0, 0.3538], ["Si", "2a", 0, 0, 0], ["O", "4c", 0, 0.5, 0], ["O", "4e", 0, 0, 0.1553]], "relaxed_in": "r²SCAN", "starting_structure": "a calculated one from the Materials Project"}, "values": {"energy_to_exchange_two_nearby_atoms_eV": 6.22}, "ground_state": {"method": "r²SCAN", "program": "dft", "energy_above_hull_meV_per_atom": 153, "magnetic_order": "none"}, "notes_on_the_results": {"notes": ["The pair is Ca–Si (3.04 Å), whose exchange takes 6.22 eV.", "The mean distance to the atoms that were nearest to each site goes from 2.47 to 2.52 Å with Si on Ca's site (9 O, which end at 1.59 to 3.63 Å) and from 1.79 to 2.13 Å with Ca on Si's site (6 O, which end at 2.00 to 2.34 Å). Those atoms are each site's nearest before the swap, and needn't be so afterwards. The distances that shorten by 0.4 Å or more, to under 3.6 Å, are 1 Ca–Si from 3.04 to 2.58 Å, 1 O–Si from 2.31 to 1.59 Å, 3 O–Si from 2.48 to 1.67 Å, 1 Ca–Si from 3.49 to 3.01 Å, 2 Ca–Si from 3.57 to 3.15 Å, 1 O–O from 3.35 to 2.64 Å and 4 more, which may include new bonds. In all, 1 Si and 3 O move by 0.7 to 0.9 Å.", "The crystal's gap in r²SCAN is 4.92 eV, and the swap leaves no level deep in it, and no free electrons or holes.", "One Ca lies 5.9 Å away, about as far as the supercell reaches, yet its bond to one O, which is 4.7 Å from the defect, goes from 2.52 to 2.69 Å. So the distortion may be that of the defect and its copies together, and a lone one's may differ. A learned potential (PET-OMat) gave DFT its first guess, and found no other low minimum by pushing the atoms around this pair, leaving aside any in which it goes back.", "The remaining notes are on the crystal's structure and ground state.", "The crystal lies 153 meV per atom above another structure of this formula, a measured one (COD 9014595) in space group Pnma."]}, "run_times": {"this_property": ["The learned potential PET-OMat, relaxations of a supercell with an antisite pair (84 atoms, 1 defect position): 1.9 min on 16 vCPUs (AMD EPYC).", "r²SCAN relaxation in a fixed cell, 2 runs (84 atoms, 8 k-points): 31 s (8 steps) and 32 s (6 steps) on 16 vCPUs (AMD EPYC).", "r²SCAN single point, 3 runs (84 atoms): from 24 s (8 k-points, spin-polarised) to 50 s (3×3×3 k-mesh) on 16 vCPUs (AMD EPYC), summing to 1.8 min.", "r²SCAN single point, 2 runs (7 atoms): 5 s (96 k-points) and 6 s (324 k-points) on 4 vCPUs (AMD EPYC).", "Together these used 76 vCPU-minutes.", "Its runs, timed or not, include those on the perfect crystal."]}}